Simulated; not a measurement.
{"material": "Cmcm LaRh(010) on I-4 Ni₃P(110)", "family": "joints between two conductors", "design": {"substrate": "Ni3P", "film": "LaRh", "fit": 1}, "method": "One abrupt interface between two stoichiometric slabs in vacuum, at 0 K, with the film strained to the substrate. Indices are on the axes of each space group's standard setting. Each crystal was relaxed beforehand in r²SCAN+rVV10 in VASP. The learned potential PET-MAD ranked its faces and endings, and with D3 chose the arrangement, and but for magnetic metals and some other magnets set the film's thinning and inner displacements and each slab's far face, which DFT holds as they are. r²SCAN+rVV10 in our DFT code (PAW, 480 eV, dipole correction) relaxed up to 6 Å on each side of the interface, and the same atoms of each slab alone, for up to three pairs of endings. The values are those of the pair with the highest work of separation less the cost of its two cuts, which is the potential's less what the bare slabs gain in DFT.", "check_against_measurements": {"summary": "The works were compared with published values for 30 pairs. The 6 pairs of solid elements, whose values rest on estimated surface energies, were 0.27 J/m² off (root mean square), but the 24 of a metal on a carbide, nitride or boride, mostly measured as liquid drops and then raised by 28% (the median by which the solid metals' calculated surface energies exceed their liquids' measured surface tensions), were 1.3 J/m² too high on average, and their differences hardly beat predicting none (1.15 against 1.26 J/m²). The work functions of 41 faces, nearly all of elements, were 0.31 eV off, and 0.11 eV too low on average. Works between other compounds, and the distance, are unchecked. About a fifth of the library was added after this comparison: most of its magnets, ordered alloys and semimetals, every crystal of over 24 atoms, and those with Pr, Nd or a noble gas.", "properties": {"work of separation": {"bar": "missed, with an error in a change of 1.18 J/m², against a bar of 0.45 and 1.44 for predicting no change", "least_change_taken_as_resolved": "1.45 J/m²"}, "contact potential": {"bar": "missed, with an error in a change of 0.41 eV, against a bar of 0.30 and 0.82 for predicting no change", "least_change_taken_as_resolved": "0.45 eV"}}}, "warnings": ["Nothing tests how far the two crystals would react in time, or whether this interface could be grown. Other faces, endings or oxygen contents can give very different values."], "substrate": {"formula": "Ni3P", "space_group": "I-4", "lattice_lengths_A": [8.844, 8.844, 4.317], "face": "(110)", "cells_in_the_ending": 1, "outer_planes_before_relaxing": "Ni₂, NiP at 0.4 Å, P at 1.0 Å, Ni at 1.3 Å", "on_the_relaxed_bare_face": "each element's outermost atom lies at a depth of 0.0 Å for Ni and 0.1 Å for P", "bare_work_function_eV": 4.89}, "film": {"formula": "LaRh", "space_group": "Cmcm", "lattice_lengths_A": [3.966, 11.513, 4.098], "face": "(010)", "cells_in_the_ending": 1, "outer_planes_before_relaxing": "La, Rh at 0.6 Å, Rh at 2.6 Å", "on_the_relaxed_bare_face": "each element's outermost atom lies at a depth of 0.0 Å for La and 0.6 Å for Rh", "note": "The lattice lengths are the unstrained crystal's, and the bare levels the strained film's.", "bare_work_function_eV": 2.84}, "fit": "5 cells of LaRh(010) on 3 of Ni₃P(110), with [102] along [1-13], in 81.0 Å² and 136 atoms; the film is strained by +0.9% and −1.2% in the plane and +0.4% along its normal", "values": {"work_of_separation_J_per_m2": 2.4, "shortest_distance_across_A": 2.39, "contact_potential_eV": -2.05}, "standard_errors": {}, "definitions": {"work_of_separation_J_per_m2": "The energy to part the interface into two relaxed slabs, with the film still strained.", "shortest_distance_across_A": "The shortest distance between an atom of the substrate and one of the film.", "contact_potential_eV": "The film's work function less the substrate's, on the bare faces that join."}, "search": ["the learned potential PET-MAD, with D3's dispersion, relaxed 32 placings, and has a work of separation of 2.75 J/m² for this one", "Ni₃P ends, before relaxing and in one cell of its face, in Ni₂, NiP at 0.4 Å, P at 1.0 Å, Ni at 1.3 Å", "LaRh ends, before relaxing and in one cell of its face, in La, Rh at 0.6 Å, Rh at 2.6 Å"], "other_endings": [], "bonding": "shortest distance across 2.39 Å (Rh–P, the film's atom first); contacts within 1.17 times their covalent radii and 0.7 Å of both atoms' shortest: Rh–P 2.5 per nm² at 2.39–2.45 Å, La–Ni 21.0 per nm² at 2.56–3.46 Å, Rh–Ni 9.9 per nm² at 2.71–3.07 Å, La–P 4.9 per nm² at 3.02–3.35 Å", "structure": {"cell_A": [[6.475, 6.254, 0.0], [-6.475, 6.254, 0.0], [0.0, 0.0, 35.84]], "symbols": "Ni Ni P Ni P Ni Ni Ni Ni Ni Ni P Ni P Ni Ni Ni Ni P Ni P Ni Ni Ni Ni Ni Ni P Ni P Ni Ni Ni Ni P Ni P Ni Ni Ni Ni Ni Ni P Ni P Ni Ni Ni Ni P Ni P Ni Ni Ni Ni Ni Ni P Ni P Ni Ni Ni Ni P Ni P Ni Ni Ni Ni Ni Ni P Ni P Ni Ni Ni Ni P Ni P Ni Ni Ni Ni Ni Ni P Ni P Ni Ni La Rh Rh La La Rh Rh La La Rh Rh La La Rh Rh La La Rh Rh La La Rh Rh La La Rh Rh La La Rh Rh La La Rh Rh La La Rh Rh La", "substrate_atoms": 96, "positions_from_the_learned_potential_A": [[-5.28, 5.36, 7.12], [2.18, 9.21, 7.16], [-3.13, 4.74, 7.29], [1.1, 6.92, 7.4], [-1.04, 7.45, 7.71], [0.1, 9.29, 8.19], [0.01, 11.84, 9.19], [-4.33, 4.32, 9.25], [2.15, 8.19, 9.55], [-0.01, 6.96, 9.68], [0.04, 9.59, 10.58], [-3.32, 5.22, 10.91], [-5.48, 5.62, 11.49], [-1.0, 7.9, 11.44], [2.14, 9.71, 11.81], [1.18, 7.3, 11.87], [-3.14, 5.23, 13.18], [-0.01, 9.1, 13.17], [1.17, 10.89, 13.58], [-1.16, 6.93, 13.54], [1.01, 7.32, 14.08], [2.21, 9.19, 14.45], [-4.31, 5.58, 15.35], [-0.03, 10.62, 15.46], [-0.04, 8.28, 15.68], [2.15, 6.89, 15.84], [2.25, 9.64, 16.82], [1.05, 11.43, 17.21], [-3.22, 5.69, 17.77], [1.17, 7.9, 17.54], [0.07, 9.66, 18.15], [-0.94, 7.28, 17.71], [3.35, 5.36, 7.12], [-2.14, 9.21, 7.16], [-0.97, 10.99, 7.29], [-3.21, 6.92, 7.4], [1.12, 1.2, 7.71], [2.26, 3.03, 8.19], [2.17, 5.59, 9.19], [4.3, 4.32, 9.25], [-2.17, 8.19, 9.55], [-4.33, 6.96, 9.68], [2.2, 3.34, 10.58], [5.31, 5.22, 10.91], [3.16, 5.62, 11.49], [1.16, 1.64, 11.44], [-2.18, 9.71, 11.81], [-3.14, 7.3, 11.87], [-0.97, 11.48, 13.17], [2.14, 2.84, 13.16], [3.32, 4.64, 13.55], [-5.49, 6.92, 13.54], [-3.34, 7.34, 14.1], [-2.12, 9.2, 14.45], [4.32, 5.58, 15.3], [2.1, 4.3, 15.39], [-4.33, 8.2, 15.81], [-2.21, 6.9, 15.82], [-2.03, 9.54, 16.85], [3.17, 5.13, 17.11], [5.37, 5.62, 17.65], [-3.12, 7.92, 17.87], [2.13, 3.42, 17.85], [-5.3, 7.3, 17.96], [-0.96, 5.36, 7.12], [0.02, 2.96, 7.16], [1.19, 4.74, 7.29], [5.42, 6.92, 7.4], [3.28, 7.45, 7.71], [-2.06, 3.03, 8.19], [-2.15, 5.59, 9.19], [-0.02, 4.32, 9.25], [-0.01, 1.93, 9.55], [4.3, 6.96, 9.68], [-2.12, 3.34, 10.58], [0.99, 5.22, 10.91], [-1.16, 5.62, 11.49], [3.32, 7.9, 11.44], [-0.02, 3.45, 11.81], [-0.98, 1.04, 11.87], [1.15, 5.23, 13.18], [-2.16, 2.84, 13.18], [-1.0, 4.65, 13.61], [3.16, 6.93, 13.52], [5.31, 7.33, 14.12], [0.05, 2.94, 14.43], [-0.01, 5.6, 15.41], [-2.17, 4.35, 15.51], [4.28, 8.23, 15.81], [0.01, 0.71, 15.88], [0.03, 3.29, 16.8], [-1.07, 5.12, 17.32], [1.08, 5.72, 17.9], [-1.02, 1.58, 17.73], [-2.19, 3.39, 18.03], [3.35, 7.15, 17.92], [5.18, 7.04, 28.72], [2.59, 8.29, 28.14], [-0.66, 11.43, 26.13], [3.23, 6.43, 25.6], [-0.7, 11.47, 23.13], [3.47, 6.5, 22.47], [5.19, 7.19, 20.0], [2.48, 8.43, 20.19], [1.29, 5.79, 28.72], [-1.3, 7.03, 28.14], [1.94, 3.93, 26.13], [-0.66, 5.18, 25.6], [1.95, 3.91, 23.06], [-0.67, 5.15, 22.61], [1.4, 5.81, 20.73], [-1.23, 6.97, 20.23], [-2.59, 4.54, 28.72], [-5.18, 5.78, 28.14], [-1.95, 2.68, 26.13], [1.93, 10.18, 25.6], [-1.88, 2.68, 23.07], [1.99, 10.2, 22.69], [-2.62, 4.55, 20.45], [-5.22, 5.64, 20.19], [-0.0, 9.54, 28.72], [3.88, 4.53, 28.14], [0.64, 7.68, 26.13], [-1.95, 8.93, 25.6], [0.66, 7.66, 23.19], [-2.22, 8.85, 22.53], [-0.12, 9.52, 20.89], [3.94, 4.52, 19.97], [-3.89, 8.29, 28.72], [-0.0, 3.28, 28.14], [-3.25, 6.43, 26.13], [0.64, 1.43, 25.6], [-3.29, 6.43, 23.14], [0.57, 1.41, 22.36], [-3.88, 8.19, 20.14], [0.09, 3.43, 19.97]], "relaxed_positions_A": [[-5.28, 5.36, 7.12], [2.18, 9.21, 7.16], [-3.13, 4.74, 7.29], [1.1, 6.92, 7.4], [-1.04, 7.45, 7.71], [0.1, 9.29, 8.19], [0.01, 11.84, 9.19], [-4.33, 4.32, 9.25], [2.15, 8.19, 9.55], [-0.01, 6.96, 9.68], [0.04, 9.59, 10.58], [-3.32, 5.22, 10.91], [-5.48, 5.62, 11.49], [-1.0, 7.9, 11.44], [2.14, 9.71, 11.81], [1.18, 7.3, 11.87], [-3.14, 5.23, 13.19], [-0.01, 9.1, 13.18], [1.16, 10.89, 13.59], [-1.15, 6.93, 13.55], [1.03, 7.33, 14.1], [2.23, 9.2, 14.46], [-4.32, 5.58, 15.35], [-0.04, 10.62, 15.47], [-0.03, 8.27, 15.7], [2.16, 6.91, 15.87], [2.24, 9.64, 16.83], [1.05, 11.44, 17.22], [-3.23, 5.69, 17.76], [1.17, 7.9, 17.57], [0.06, 9.66, 18.15], [-0.94, 7.29, 17.75], [3.35, 5.36, 7.12], [-2.14, 9.21, 7.16], [-0.97, 10.99, 7.29], [-3.21, 6.92, 7.4], [1.12, 1.2, 7.71], [2.26, 3.03, 8.19], [2.17, 5.59, 9.19], [4.3, 4.32, 9.25], [-2.17, 8.19, 9.55], [-4.33, 6.96, 9.68], [2.2, 3.34, 10.58], [5.31, 5.22, 10.91], [3.16, 5.62, 11.49], [1.16, 1.64, 11.44], [-2.18, 9.71, 11.81], [-3.14, 7.3, 11.87], [-0.98, 11.48, 13.18], [2.15, 2.83, 13.17], [3.32, 4.64, 13.56], [-5.48, 6.92, 13.55], [-3.32, 7.34, 14.11], [-2.12, 9.21, 14.47], [4.32, 5.58, 15.32], [2.11, 4.3, 15.42], [-4.35, 8.2, 15.82], [-2.21, 6.93, 15.86], [-2.04, 9.54, 16.87], [3.18, 5.14, 17.13], [5.37, 5.64, 17.69], [-3.15, 7.9, 17.9], [2.13, 3.42, 17.87], [-5.33, 7.31, 18.01], [-0.96, 5.36, 7.12], [0.02, 2.96, 7.16], [1.19, 4.74, 7.29], [5.42, 6.92, 7.4], [3.28, 7.45, 7.71], [-2.06, 3.03, 8.19], [-2.15, 5.59, 9.19], [-0.02, 4.32, 9.25], [-0.01, 1.93, 9.55], [4.3, 6.96, 9.68], [-2.12, 3.34, 10.58], [0.99, 5.22, 10.91], [-1.16, 5.62, 11.49], [3.32, 7.9, 11.44], [-0.02, 3.45, 11.81], [-0.98, 1.04, 11.87], [1.16, 5.23, 13.2], [-2.15, 2.84, 13.19], [-1.0, 4.65, 13.62], [3.17, 6.93, 13.53], [5.33, 7.34, 14.14], [0.06, 2.95, 14.45], [-0.01, 5.61, 15.41], [-2.17, 4.35, 15.51], [4.28, 8.23, 15.83], [0.01, 0.72, 15.91], [0.03, 3.29, 16.83], [-1.07, 5.13, 17.33], [1.08, 5.71, 17.91], [-1.05, 1.59, 17.78], [-2.2, 3.41, 18.04], [3.33, 7.16, 17.97], [5.18, 7.02, 28.89], [2.59, 8.27, 28.31], [-0.65, 11.42, 26.3], [3.23, 6.41, 25.77], [-0.71, 11.45, 23.24], [3.43, 6.45, 22.53], [5.21, 7.15, 20.05], [2.47, 8.44, 20.25], [1.29, 5.77, 28.89], [-1.3, 7.02, 28.31], [1.94, 3.91, 26.3], [-0.66, 5.16, 25.77], [1.94, 3.89, 23.16], [-0.62, 5.17, 22.67], [1.41, 5.84, 20.68], [-1.25, 6.95, 20.27], [-2.59, 4.52, 28.89], [-5.18, 5.77, 28.31], [-1.95, 2.66, 26.3], [1.93, 10.17, 25.77], [-1.88, 2.67, 23.17], [1.96, 10.18, 22.76], [-2.59, 4.52, 20.53], [-5.23, 5.58, 20.22], [-0.0, 9.53, 28.89], [3.88, 4.52, 28.31], [0.64, 7.66, 26.3], [-1.95, 8.91, 25.77], [0.67, 7.65, 23.31], [-2.15, 8.86, 22.63], [-0.13, 9.51, 20.85], [3.92, 4.49, 20.01], [-3.89, 8.27, 28.89], [-0.0, 3.26, 28.31], [-3.24, 6.41, 26.3], [0.64, 1.41, 25.77], [-3.28, 6.42, 23.25], [0.57, 1.4, 22.39], [-3.94, 8.2, 20.2], [0.08, 3.45, 19.99]], "largest_force_eV_per_A": 0.035}, "run_times": ["structure search with the learned potential PET-MAD and D3 (136 atoms): 306 s on 16 vCPUs (AMD EPYC).", "r²SCAN+rVV10 relaxation of a slab in our DFT code, 3 runs (40 to 136 atoms): 74 to 432 s each on 16 vCPUs (Intel Xeon).", "r²SCAN+rVV10 single point of a slab in our DFT code, 3 runs (40 to 136 atoms): 46 to 443 s each on 16 vCPUs (AMD EPYC, Intel Xeon)."]}